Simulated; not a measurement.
{"title": "Hf dissolved in Rh", "series": ["Guests in Rh, on the host's site", "Hf in elemental metals, on the host's site"], "method": "Plane-wave PAW DFT in our DFT code, in a neutral periodic cell of the ideal crystal, of fixed size, at 0 K, with no zero-point energy or spin–orbit coupling. The learned potential PET-OMat-S 1.0 proposed starting structures, and gives none of the values. r²SCAN relaxed them with quicker settings: a 2×2×2 k-mesh, a smearing of 0.2 eV, coarser grids, larger cores for a host's late metals, and plane waves that fade out around 390 eV. r²SCAN's energies are single points at those structures, on a 6×6×6 mesh (interpolated from a coarser one) with that cutoff at 450 eV and a search for lower electronic and magnetic states, and are extrapolated from a smearing of 0.1 eV to none. PBEsol, RPBE and optB86b-vdW gave single points on the coarse mesh, with spin only where r²SCAN has moments and with those structures stretched to each one's own lattice, and take r²SCAN's correction for the mesh.", "definitions": "A solution energy is that of putting one guest atom in the crystal, and is positive where that costs energy. The guest comes from hexagonal close-packed Hf. A removed host atom joins the host. A relaxation volume is by how much the defect would swell a free crystal, from the cell's pressure. The strain energy is roughly what that swelling would take off the solution energy, and hasn't been taken off. A route's highest saddle includes the making of any vacancy, and so is its activation energy in equilibrium, along its easiest direction. Routes and sites that aren't listed aren't compared, and may be lower.", "known_errors": "These solution energies haven't been checked against measurements. In metals, solutes' activation energies by vacancies were on average 6% off the measured ones, and their differences 74%. That misses our mark for the differences. In tests, a final mesh 1.6 times as dense moved 9 solution energies by 0.03 eV on average (0.9% of their size, and 0.06 eV at most). Cells of twice the size moved 15 solution energies by 0.05 eV on average (1.4% of their size, and 0.19 eV at most). VASP in our DFT code's place moved 9 solution energies by 0.01 eV on average (0.3% of their size, and 0.03 eV at most).", "host": {"name": "Rh", "structure": "face-centred cubic", "space_group": "Fm-3m (225)", "r²SCAN lattice constants, Å": [3.801, 3.801, 3.801], "r²SCAN bulk modulus, GPa": 280, "supercell": "108 sites, at least 11.4 Å from their images"}, "sites": {"on the Rh site": {"solution energy, eV": {"r²SCAN": -2.61, "PBEsol": -2.32, "RPBE": -2.36, "optB86b-vdW": -2.44}, "agreement": "r²SCAN, PBEsol, RPBE and optB86b-vdW put it from -2.61 to -2.32 eV, a spread of 11% of r²SCAN's value.", "in r²SCAN": {"guest's nearest atoms' distances, Å": {"Rh": [2.72, 2.72, 2.72, 2.72, 2.72, 2.72, 2.72, 2.72, 2.72, 2.72, 2.72, 2.72]}, "guest's Bader charge, e": 1.77, "guest's Bader volume, Å³": 11.1, "guest's moment, μB": 0.0, "relaxation volume, Å³": 5.7, "those distances in the perfect crystal, Å": {"Rh": [2.69, 2.69, 2.69, 2.69, 2.69, 2.69, 2.69, 2.69, 2.69, 2.69, 2.69, 2.69]}, "guest's distance from the site, Å": 0.0, "largest move of a host atom, Å": 0.04, "strain energy of the fixed cell, eV": 0.02, "atoms around the guest (x y z from it, Å)": "Rh 0.00 1.92 1.92; Rh -1.92 1.92 0.00; Rh 1.92 0.00 1.92; Rh -1.92 0.00 1.92; Rh 0.00 1.92 -1.92; Rh 1.92 -1.92 0.00; Rh 1.92 0.00 -1.92; Rh 0.00 -1.92 1.92; Rh 1.92 1.92 0.00; Rh -1.92 -1.92 0.00; Rh -1.92 0.00 -1.92; Rh 0.00 -1.92 -1.92"}}}, "compared": {"each route's highest saddle over the guest on its lowest site, eV": {"by vacancies": {"r²SCAN": 3.56, "PBEsol": 4.01, "RPBE": 3.29, "optB86b-vdW": 3.73}}}, "run_times": ["r²SCAN relaxation of the perfect supercell, in our DFT code (108 atoms): 53 s on 16 vCPUs (AMD EPYC).", "r²SCAN single points at the full cutoff, on the fine mesh with a search for lower electronic states, and on the coarse mesh, in our DFT code, 2 runs (108 atoms): 690 to 1,337 s each on 16 vCPUs (AMD EPYC, Intel Xeon).", "single points in PBEsol, RPBE, optB86b-vdW, in our DFT code, 2 runs (108 atoms): 174 to 375 s each on 8 vCPUs (AMD EPYC, Intel Xeon).", "relaxations of a reference crystal or molecule in each functional, in our DFT code, 4 runs (1 to 2 atoms): 6 to 24 s each on 8 vCPUs (AMD EPYC).", "a search for single sites' forms with the learned potential PET-OMat-S 1.0, which only proposes structures (108 atoms): 44 s on 4 vCPUs (AMD EPYC).", "r²SCAN relaxations of one site, in our DFT code (108 atoms): 204 s on 8 vCPUs (Intel Xeon)."]}